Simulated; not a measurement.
{"material": "amorphous Al₈₃Hf₁₇ oxynitride with 28% N", "family": "amorphous high-κ oxides", "design": {"base": "Al", "second": "Hf", "second_percent": 17, "third": null, "third_percent": 0, "fourth": null, "fourth_percent": 0, "nitrogen": 28}, "nominal_atomic_percent": {"Al": 34.72, "Hf": 7.11, "N": 16.29, "O": 41.88}, "method": "One cell of this glass, which learned potentials quenched from the melt and DFT then relaxed. One cell's values scatter about the glass's. Springs kept the hot anions from pairing. So fast a quench leaves more disorder than a real glass has, and the composition may really crystallise or unmix. VASP then calculated the cells in r²SCAN+rVV10 at one k-point, without spin. A cell counts as relaxed if no force is over 0.15 eV/Å. A learned potential proposes how the ions follow a strain or a field, and directions in which it slides are pinned. That can leave one cell's modulus a fifth too high. The moduli are Voigt's averages, an upper bound. Neighbours are counted within 1.32 times the cation's usual distance to its three nearest anions, and their means are over the cations. The mean bond length averages each kind of bond's median. The formation energy is from the elements' crystals and molecules, whose runs had their own cutoff and k-meshes, with no correction. The electrons' responses are plain r²SCAN's. The spectrum is of independent electrons on a finer mesh, with the empty bands raised by HSE06's shift. Tauc's line is fitted where α is 30,000 to 200,000 per cm, and no gap is given where it ends well below the cells' lowest transitions. The index is at 633 nm, from ε∞ in a finite field, with that spectrum's dispersion.", "check_against_measurements": {"summary": "Against measurements on dense films and bulk glasses of oxides and oxynitrides, this method's mean error, and its root-mean-square error in a change, were: density 1% low and 5% (45 cases); Young's modulus 18% low and 21% (29 cases); index 1% high and 3% (34 cases); dielectric constant κ 3% low and 37% (76 cases); Tauc gap 13% low and 23% (31 cases, and 1 with no value). Over amorphous materials of all sorts, they were 1% high and 2% for 50 bond lengths, and 1% high and 13% for 53 coordination numbers. No formation energy or thermal conductivity was compared.", "properties": {"density": {"bar": "met", "least_change_taken_as_resolved": "12%"}, "Young's modulus": {"bar": "missed, with an error in a change of 21% (23% among films), against a bar of 11% and 64% for predicting no change", "least_change_taken_as_resolved": "26%"}, "refractive index": {"bar": "missed, with an error in a change of 4.1% among films, against a bar of 3.5% and 19% for predicting no change", "least_change_taken_as_resolved": "7%"}, "dielectric constant κ": {"bar": "missed, with an error in a change of 37% (45% among films), against a bar of 15% and 90% for predicting no change", "least_change_taken_as_resolved": "57%"}, "Tauc gap": {"bar": "missed, with an error in a change of 23%, against a bar of 9% and 39% for predicting no change", "least_change_taken_as_resolved": "26%"}, "mean bond length": {"bar": "missed, with an error in a change of 2.7% among films, against a bar of 2% and 22% for predicting no change", "least_change_taken_as_resolved": "4%"}, "mean coordination number": {"bar": "missed, with an error in a change of 13% (15% among films), against a bar of 10% and 69% for predicting no change", "least_change_taken_as_resolved": "17%"}}}, "atoms_in_the_cell": {"Al": 34, "Hf": 7, "N": 16, "O": 41}, "density_g_per_cm3": 4.685, "youngs_modulus_gpa": 183.82, "mean_coordination": 4.707, "mean_bond_length_angstrom": 1.901, "formation_energy_ev_per_atom": -2.731, "static_dielectric_constant": 12.497, "refractive_index": 1.924, "tauc_gap_ev": 4.52, "bulk_modulus_gpa": 140.06, "shear_modulus_gpa": 71.734, "electronic_dielectric_constant": 3.599, "hse06_gap_between_levels_at_gamma_ev": 4.544, "failures": [], "structure_from_the_learned_potential": {"cubic_cell_side_angstrom": 10.276, "positions_angstrom": {"Al": [[1.861, 9.932, 8.987], [2.245, 4.426, 8.115], [4.401, 1.127, 4.367], [3.516, 1.696, 7.362], [0.619, 2.119, 7.475], [4.992, 8.209, 7.244], [7.603, 2.842, 8.78], [4.508, 0.222, 9.404], [8.665, 1.771, 6.308], [9.542, 5.379, 9.103], [0.717, 6.708, 1.242], [3.254, 8.474, 1.158], [7.483, 10.017, 0.085], [5.763, 7.511, 9.853], [7.607, 0.822, 3.836], [9.359, 8.32, 9.289], [7.337, 8.772, 4.5], [10.166, 7.223, 4.262], [2.398, 1.05, 1.625], [0.62, 7.255, 7.13], [3.935, 3.659, 3.245], [5.169, 8.877, 2.751], [9.72, 9.704, 6.152], [7.111, 10.032, 7.118], [4.156, 3.219, 10.195], [1.113, 3.687, 0.559], [9.751, 2.014, 2.361], [2.444, 7.201, 8.927], [6.076, 5.921, 3.599], [0.965, 4.768, 3.57], [6.917, 4.651, 0.553], [5.295, 5.156, 8.303], [9.71, 1.07, 9.984], [9.855, 9.472, 2.169]], "Hf": [[2.532, 8.727, 4.756], [6.085, 3.304, 5.997], [5.928, 1.976, 1.915], [8.287, 4.104, 3.701], [7.598, 6.531, 6.468], [3.205, 5.67, 5.522], [1.465, 1.848, 4.414]], "N": [[0.164, 1.138, 5.991], [2.176, 2.919, 7.13], [8.059, 0.061, 5.466], [0.999, 8.361, 8.598], [2.119, 6.102, 7.379], [0.724, 0.635, 2.656], [5.818, 0.217, 3.509], [0.007, 3.167, 3.648], [9.294, 6.38, 7.591], [7.897, 2.111, 2.494], [9.385, 9.687, 0.41], [0.594, 8.371, 5.596], [3.331, 8.749, 2.948], [2.929, 10.078, 0.277], [3.292, 1.832, 3.039], [7.01, 5.143, 5.045]], "O": [[8.034, 1.274, 9.581], [6.682, 4.118, 7.815], [2.877, 0.333, 5.143], [3.855, 7.681, 5.882], [5.84, 0.388, 0.551], [7.055, 5.059, 2.287], [2.271, 7.143, 0.476], [4.613, 3.657, 1.598], [8.766, 9.348, 7.737], [5.466, 2.908, 3.922], [5.958, 6.726, 7.716], [5.895, 5.77, 9.994], [9.732, 6.734, 0.018], [2.486, 2.627, 0.53], [9.266, 2.825, 7.709], [4.406, 5.414, 3.771], [8.517, 7.549, 4.971], [7.348, 8.33, 9.799], [0.868, 4.512, 9.305], [4.379, 1.955, 8.941], [7.839, 2.649, 5.051], [6.218, 7.679, 3.535], [8.355, 4.321, 9.839], [4.693, 1.799, 6.042], [5.673, 9.69, 8.186], [1.636, 6.371, 4.335], [5.036, 8.156, 1.072], [3.747, 4.58, 9.122], [6.246, 3.063, 0.036], [8.309, 9.558, 3.052], [6.458, 8.495, 6.144], [4.565, 4.659, 6.601], [10.116, 2.486, 0.714], [2.447, 3.953, 4.339], [1.107, 5.018, 1.759], [0.752, 1.029, 8.865], [3.193, 0.025, 7.895], [9.639, 5.601, 3.763], [4.12, 7.786, 8.867], [7.078, 1.665, 7.28], [0.24, 7.848, 2.553]]}}, "structure_relaxed_by_dft": {"cubic_cell_side_angstrom": 10.26, "positions_angstrom": {"Al": [[1.855, 9.907, 8.967], [2.247, 4.414, 8.087], [4.399, 1.112, 4.363], [3.505, 1.678, 7.343], [0.614, 2.113, 7.459], [4.969, 8.204, 7.228], [7.583, 2.84, 8.777], [4.498, 0.215, 9.394], [8.644, 1.756, 6.311], [9.524, 5.356, 9.084], [0.708, 6.695, 1.237], [3.25, 8.45, 1.141], [7.476, 9.999, 0.082], [5.759, 7.505, 9.814], [7.6, 0.848, 3.854], [9.339, 8.309, 9.282], [7.316, 8.779, 4.485], [10.138, 7.214, 4.253], [2.393, 1.046, 1.634], [0.613, 7.232, 7.11], [3.936, 3.663, 3.242], [5.169, 8.863, 2.729], [9.696, 9.68, 6.149], [7.094, 10.017, 7.112], [4.152, 3.215, 10.178], [1.117, 3.681, 0.558], [9.749, 1.999, 2.369], [2.432, 7.173, 8.912], [6.078, 5.918, 3.584], [0.963, 4.767, 3.567], [6.893, 4.644, 0.552], [5.286, 5.156, 8.284], [9.698, 1.078, 9.968], [9.839, 9.463, 2.174]], "Hf": [[2.517, 8.701, 4.726], [6.078, 3.294, 5.999], [5.916, 1.98, 1.922], [8.273, 4.087, 3.694], [7.584, 6.543, 6.45], [3.204, 5.666, 5.505], [1.483, 1.874, 4.446]], "N": [[0.164, 1.131, 5.977], [2.17, 2.909, 7.086], [8.045, 0.07, 5.475], [0.991, 8.337, 8.584], [2.119, 6.089, 7.353], [0.74, 0.631, 2.661], [5.819, 0.207, 3.516], [0.016, 3.156, 3.654], [9.281, 6.344, 7.561], [7.89, 2.116, 2.49], [9.376, 9.68, 0.415], [0.587, 8.356, 5.584], [3.333, 8.735, 2.927], [2.92, 10.065, 0.277], [3.296, 1.837, 3.046], [6.993, 5.138, 5.041]], "O": [[8.02, 1.279, 9.575], [6.672, 4.12, 7.807], [2.877, 0.318, 5.138], [3.847, 7.678, 5.859], [5.833, 0.389, 0.556], [7.052, 5.052, 2.277], [2.262, 7.119, 0.474], [4.613, 3.656, 1.595], [8.747, 9.329, 7.734], [5.469, 2.907, 3.921], [5.943, 6.73, 7.701], [5.878, 5.763, 9.972], [9.713, 6.717, 0.007], [2.493, 2.625, 0.543], [9.247, 2.82, 7.703], [4.409, 5.409, 3.76], [8.496, 7.551, 4.958], [7.354, 8.304, 9.787], [0.872, 4.496, 9.281], [4.358, 1.945, 8.925], [7.834, 2.647, 5.055], [6.22, 7.672, 3.514], [8.339, 4.307, 9.835], [4.683, 1.79, 6.028], [5.669, 9.664, 8.197], [1.637, 6.372, 4.324], [5.032, 8.145, 1.05], [3.743, 4.57, 9.098], [6.226, 3.056, 0.024], [8.313, 9.572, 3.071], [6.429, 8.505, 6.125], [4.556, 4.653, 6.594], [10.108, 2.481, 0.723], [2.445, 3.954, 4.334], [1.089, 5.01, 1.757], [0.751, 1.021, 8.845], [3.19, 0.008, 7.873], [9.619, 5.585, 3.782], [4.101, 7.77, 8.848], [7.05, 1.668, 7.278], [0.228, 7.832, 2.544]]}}, "run_times": ["melt and quench on the learned potential PET-MAD-S 1.6 (with VASP's single points, to correct its pressure), 6 runs (98 atoms): 2,762 to 4,802 s each on 4 vCPUs (AMD EPYC, Intel Xeon).", "r²SCAN+rVV10 relaxation in VASP, 6 runs (98 atoms): 204 to 632 s each on 16 vCPUs (AMD EPYC, Intel Xeon).", "r²SCAN response to a field in VASP, 4 runs (98 atoms): 927 to 2,098 s each on 16 vCPUs (AMD EPYC).", "r²SCAN+rVV10 force constants in VASP, 4 runs (98 atoms): 449 to 868 s each on 16 vCPUs (AMD EPYC).", "r²SCAN+rVV10 elastic constants in VASP, 6 runs (98 atoms): 672 to 856 s each on 16 vCPUs (AMD EPYC, Intel Xeon).", "HSE06 levels in VASP, 4 runs (98 atoms): 122 to 303 s each on 16 vCPUs (AMD EPYC, Intel Xeon).", "r²SCAN optical spectrum in VASP, 4 runs (98 atoms): 429 to 841 s each on 16 vCPUs (AMD EPYC)."]}